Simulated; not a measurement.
{"material": "amorphous Bi₃₉Zr₂₄Ba₁₀Te₂₇ oxide", "family": "optical oxide films and glasses", "design": {"base": "Bi", "second": "Te", "second_percent": 27, "third": "Ba", "third_percent": 10, "fourth": "Zr", "fourth_percent": 24}, "nominal_atomic_percent": {"Ba": 3.7, "Bi": 14.42, "O": 63.03, "Te": 9.98, "Zr": 8.87}, "method": "One cell of this glass, which learned potentials quenched from the melt and DFT then relaxed. One cell's values scatter about the glass's. Springs kept the hot anions from pairing. So fast a quench leaves more disorder than a real glass has, and the composition may really crystallise or unmix. VASP then calculated the cells in r²SCAN+rVV10 at one k-point, without spin. A cell counts as relaxed if no force is over 0.15 eV/Å. A learned potential proposes how the ions follow a strain or a field, and directions in which it slides are pinned. That can leave one cell's modulus a fifth too high. The moduli are Voigt's averages, an upper bound. Neighbours are counted within 1.32 times the cation's usual distance to its three nearest anions, and their means are over the cations. The mean bond length averages each kind of bond's median. The formation energy is from the elements' crystals and molecules, whose runs had their own cutoff and k-meshes, with no correction. The electrons' responses are plain r²SCAN's. The spectrum is of independent electrons on a finer mesh, with the empty bands raised by HSE06's shift. Tauc's line is fitted where α is 30,000 to 200,000 per cm, and no gap is given where it ends well below the cells' lowest transitions. The index is at 633 nm, from ε∞ in a finite field, with that spectrum's dispersion.", "check_against_measurements": {"summary": "Against measurements on dense films and bulk glasses of oxides and oxynitrides, this method's mean error, and its root-mean-square error in a change, were: density 1% low and 5% (45 cases); Young's modulus 18% low and 21% (29 cases); index 1% high and 3% (34 cases); dielectric constant κ 3% low and 37% (76 cases); Tauc gap 13% low and 23% (31 cases, and 1 with no value). Over amorphous materials of all sorts, they were 1% high and 2% for 50 bond lengths, and 1% high and 13% for 53 coordination numbers. No formation energy or thermal conductivity was compared.", "properties": {"density": {"bar": "met", "least_change_taken_as_resolved": "12%"}, "Young's modulus": {"bar": "missed, with an error in a change of 21% (23% among films), against a bar of 11% and 64% for predicting no change", "least_change_taken_as_resolved": "26%"}, "refractive index": {"bar": "missed, with an error in a change of 4.1% among films, against a bar of 3.5% and 19% for predicting no change", "least_change_taken_as_resolved": "7%"}, "dielectric constant κ": {"bar": "missed, with an error in a change of 37% (45% among films), against a bar of 15% and 90% for predicting no change", "least_change_taken_as_resolved": "57%"}, "Tauc gap": {"bar": "missed, with an error in a change of 23%, against a bar of 9% and 39% for predicting no change", "least_change_taken_as_resolved": "26%"}, "mean bond length": {"bar": "missed, with an error in a change of 2.7% among films, against a bar of 2% and 22% for predicting no change", "least_change_taken_as_resolved": "4%"}, "mean coordination number": {"bar": "missed, with an error in a change of 13% (15% among films), against a bar of 10% and 69% for predicting no change", "least_change_taken_as_resolved": "17%"}}}, "atoms_in_the_cell": {"Ba": 3, "Bi": 14, "O": 62, "Te": 10, "Zr": 9}, "density_g_per_cm3": 6.585, "youngs_modulus_gpa": 58.275, "mean_coordination": 5.167, "mean_bond_length_angstrom": 2.218, "formation_energy_ev_per_atom": -2.03, "bulk_modulus_gpa": 41.416, "shear_modulus_gpa": 23.025, "failures": [], "structure_from_the_learned_potential": {"cubic_cell_side_angstrom": 11.868, "positions_angstrom": {"Ba": [[10.983, 10.92, 9.294], [5.106, 4.192, 2.871], [0.748, 2.072, 7.355]], "Bi": [[9.727, 10.454, 5.404], [4.175, 7.604, 0.792], [6.012, 10.638, 7.189], [4.821, 2.738, 9.181], [2.09, 1.368, 11.17], [9.4, 4.616, 1.389], [0.658, 0.359, 3.871], [2.356, 5.196, 9.775], [10.899, 3.35, 10.354], [5.486, 7.236, 8.99], [1.671, 9.379, 5.88], [9.599, 6.967, 4.481], [7.253, 4.888, 6.168], [7.809, 9.97, 10.82]], "O": [[9.441, 4.844, 4.614], [11.071, 4.753, 0.098], [9.945, 6.465, 7.032], [9.383, 8.467, 9.788], [9.849, 1.768, 8.788], [6.331, 0.086, 11.459], [11.727, 2.028, 4.935], [5.722, 2.938, 11.143], [9.473, 11.121, 11.44], [0.329, 4.312, 8.938], [2.703, 4.476, 4.723], [10.234, 2.786, 2.698], [8.346, 10.282, 3.079], [2.877, 3.037, 10.029], [0.024, 4.519, 6.161], [0.447, 4.989, 3.202], [7.505, 2.891, 2.293], [1.656, 9.95, 3.258], [0.514, 7.66, 6.199], [5.024, 0.973, 6.992], [3.179, 3.039, 6.972], [5.471, 0.275, 4.077], [8.528, 0.691, 1.505], [4.355, 4.889, 8.759], [0.104, 11.196, 1.173], [6.023, 8.49, 11.803], [6.639, 5.648, 4.353], [5.424, 3.843, 6.006], [7.886, 7.565, 5.737], [11.688, 7.01, 9.311], [11.784, 8.993, 11.153], [10.991, 9.029, 2.252], [8.767, 6.736, 2.533], [7.499, 10.997, 5.668], [5.432, 9.387, 5.401], [3.945, 8.816, 8.29], [2.686, 10.064, 10.571], [5.602, 6.381, 6.89], [3.863, 0.646, 9.998], [8.549, 9.007, 0.71], [2.221, 5.902, 7.679], [10.355, 0.098, 3.274], [3.631, 6.992, 10.76], [8.422, 3.299, 11.628], [7.629, 6.357, 8.941], [3.564, 11.527, 0.542], [5.671, 6.206, 1.298], [1.408, 9.935, 8.013], [0.77, 0.951, 9.739], [9.941, 0.383, 6.575], [0.164, 10.856, 5.483], [3.906, 6.656, 4.98], [6.869, 8.812, 8.171], [2.486, 0.627, 5.644], [9.47, 4.681, 9.498], [3.015, 5.754, 2.182], [9.764, 9.465, 7.289], [5.148, 1.675, 1.696], [5.355, 10.562, 2.108], [8.17, 6.038, 11.739], [7.75, 11.751, 8.48], [6.348, 8.269, 3.155]], "Te": [[2.052, 5.998, 3.76], [2.301, 8.766, 9.259], [4.291, 0.19, 2.501], [8.566, 1.281, 7.529], [10.704, 7.506, 10.839], [0.848, 9.504, 1.595], [7.76, 4.858, 10.276], [3.986, 1.799, 5.68], [4.621, 11.014, 10.914], [8.821, 1.596, 3.157]], "Zr": [[11.234, 3.868, 4.429], [8.714, 7.873, 7.768], [3.807, 5.092, 6.541], [7.269, 7.511, 1.427], [9.741, 10.649, 1.56], [6.543, 10.307, 3.842], [5.763, 7.424, 4.974], [6.888, 1.918, 0.47], [0.023, 6.068, 7.423]]}}, "structure_relaxed_by_dft": {"cubic_cell_side_angstrom": 11.746, "positions_angstrom": {"Ba": [[10.879, 10.763, 9.307], [5.094, 4.13, 2.9], [0.577, 1.848, 7.267]], "Bi": [[9.622, 10.414, 5.34], [4.141, 7.562, 0.865], [5.82, 10.508, 7.053], [4.719, 2.673, 9.168], [2.023, 1.346, 11.252], [9.326, 4.546, 1.386], [0.929, 0.274, 3.894], [2.209, 5.106, 9.737], [10.747, 3.18, 10.302], [5.351, 7.131, 8.886], [1.643, 9.205, 5.943], [10.225, 7.2, 3.805], [8.129, 5.132, 5.841], [7.646, 9.919, 10.71]], "O": [[9.639, 5.079, 4.336], [11.048, 4.674, 0.096], [9.743, 6.364, 6.996], [9.263, 8.343, 9.754], [9.714, 1.592, 8.748], [6.247, 0.026, 11.383], [0.383, 2.191, 4.688], [5.694, 2.904, 11.083], [9.348, 11.113, 11.357], [0.353, 4.148, 8.861], [1.878, 4.727, 4.624], [10.314, 2.867, 2.768], [8.41, 10.081, 3.132], [2.851, 3.03, 10.161], [11.331, 4.227, 6.274], [0.075, 5.858, 3.136], [7.551, 2.901, 2.257], [1.742, 9.766, 3.19], [0.419, 7.426, 5.99], [4.996, 1.087, 6.89], [2.901, 2.945, 6.883], [5.567, 0.222, 4.042], [8.505, 0.69, 1.618], [4.195, 4.793, 8.653], [0.142, 11.005, 1.136], [6.028, 8.403, 11.672], [6.748, 5.517, 4.232], [4.971, 3.751, 5.672], [7.675, 7.305, 5.884], [11.472, 6.842, 9.252], [11.64, 8.798, 11.107], [10.992, 8.855, 2.267], [9.019, 6.73, 2.147], [7.402, 10.754, 5.621], [5.352, 9.158, 5.265], [3.82, 8.771, 8.305], [2.529, 9.986, 10.526], [5.135, 6.474, 6.827], [3.76, 0.628, 9.978], [8.462, 8.995, 0.733], [2.046, 5.867, 7.632], [10.344, 0.177, 3.293], [3.474, 7.086, 10.683], [8.392, 3.156, 11.39], [7.51, 6.245, 8.8], [3.481, 11.393, 0.622], [5.609, 6.1, 1.234], [1.27, 9.711, 8.014], [0.721, 0.971, 9.771], [9.686, 0.619, 6.317], [0.194, 10.736, 5.493], [3.892, 6.265, 4.617], [6.733, 8.772, 8.161], [2.493, 0.431, 5.633], [9.407, 4.566, 9.319], [2.826, 5.746, 2.066], [9.649, 9.445, 7.275], [5.146, 1.633, 1.732], [5.289, 10.38, 2.093], [8.041, 5.884, 11.522], [7.544, 11.635, 8.324], [6.403, 8.08, 3.084]], "Te": [[2.076, 6.366, 3.652], [2.218, 8.587, 9.302], [4.316, 0.173, 2.576], [8.375, 1.34, 7.494], [10.523, 7.334, 10.799], [0.947, 9.348, 1.523], [7.682, 4.717, 10.049], [3.885, 1.854, 5.611], [4.482, 10.86, 10.86], [8.911, 1.647, 3.223]], "Zr": [[11.539, 4.018, 4.35], [8.573, 7.865, 7.744], [3.673, 5.005, 6.489], [7.247, 7.381, 1.326], [9.681, 10.594, 1.54], [6.532, 10.087, 3.781], [5.779, 7.164, 4.938], [6.892, 1.875, 0.493], [11.672, 5.863, 7.404]]}}, "run_times": ["melt and quench on the learned potential PET-MAD-S 1.6 (with VASP's single points, to correct its pressure), 6 runs (97 to 100 atoms): 6,962 to 8,530 s each on 4 vCPUs (AMD EPYC).", "r²SCAN+rVV10 relaxation in VASP, 6 runs (97 to 100 atoms): 496 to 2,885 s each on 16 vCPUs (AMD EPYC, Intel Xeon).", "r²SCAN response to a field in VASP, 4 runs (97 to 100 atoms): 1,438 to 3,124 s each on 16 vCPUs (AMD EPYC, Intel Xeon).", "r²SCAN+rVV10 force constants in VASP, 3 runs (97 to 100 atoms): 517 to 1,090 s each on 16 vCPUs (AMD EPYC).", "r²SCAN+rVV10 elastic constants in VASP, 6 runs (97 to 100 atoms): 891 to 1,524 s each on 16 vCPUs (AMD EPYC, Intel Xeon).", "HSE06 levels in VASP, 4 runs (97 to 100 atoms): 293 to 473 s each on 16 vCPUs (AMD EPYC, Intel Xeon).", "r²SCAN optical spectrum in VASP, 4 runs (97 to 100 atoms): 523 to 1,187 s each on 16 vCPUs (AMD EPYC, Intel Xeon).", "a step, with no result: 4,682 s on 16 vCPUs (AMD EPYC)."]}